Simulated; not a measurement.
{"formula": "NbMn4Pt15", "space_group": "P4/mmm", "property": "relaxed structure and formation energy", "method": {"name": "r²SCAN", "program": "our DFT code", "known_error": "On magnetic metals in our tests, it missed measured formation enthalpies by 0.08 eV per atom and volumes by 2% on average. Its competing phases and elements may have used any of our builds. Put on one zero, their energies agreed within 0.13 meV per atom in nine of ten, but about one magnetic run in fifty ended in another state."}, "notes": ["A learned potential took the relaxation's first steps, and DFT finished it. No distortion of lower symmetry was looked for, except any that an order of spins or orbitals brings, so the crystal may be unstable against one.", "The values with spin–orbit coupling rest on a further run, with no atom moved and the spins started along c. All the others leave it out. In our tests on six compounds, our DFT code and VASP differed by 0.01 eV per atom on average in the coupling's effect on the formation energy.", "The hull is built from a list of measured and predicted phases of these elements, in the same method. Most of those were relaxed by a learned potential and then loosely by DFT, which in a few left the potential's cell as it was.", "In our tests the cohesive energies of 22 transition metals missed by 0.4 eV per atom on average, and a compound carries its elements' errors in proportion.", "The states at the Fermi level are averaged over about 0.1 eV.", "A label such as Mn1 counts that element's sites, in the structure's order.", "The formation energy is relative to bcc Nb, antiferromagnetic δ-Mn (lower in r²SCAN than its usual form) and fcc Pt.", "Our list of phases has no other structure of this formula, so none was compared.", "r²SCAN can give a metal moments that are too large, or that the real one lacks, and can choose the wrong order."], "caution": "Some of these results are doubtful; see the notes after them.", "structure": {"cell": {"a": 3.927, "c": 19.59}, "sites": [["Nb", "1a", 0, 0, 0], ["Mn", "2g", 0, 0, 0.2042], ["Mn", "2g", 0, 0, 0.4009], ["Pt", "1c", 0.5, 0.5, 0], ["Pt", "2e", 0, 0.5, 0.5], ["Pt", "2h", 0.5, 0.5, 0.2009], ["Pt", "2h", 0.5, 0.5, 0.4007], ["Pt", "4i", 0, 0.5, 0.0998], ["Pt", "4i", 0, 0.5, 0.3014]], "relaxed_in": "r²SCAN", "before_relaxation": {"source": "a guess, made by putting other elements into another crystal's structure, and relaxing or resizing it with learned potentials", "space_group": "P4/mmm", "cell": {"a": 3.934, "c": 19.571}, "sites": [["Nb", "1a", 0, 0, 0], ["Mn", "2g", 0, 0, 0.2032], ["Mn", "2g", 0, 0, 0.4004], ["Pt", "1c", 0.5, 0.5, 0], ["Pt", "2e", 0, 0.5, 0.5], ["Pt", "2h", 0.5, 0.5, 0.201], ["Pt", "2h", 0.5, 0.5, 0.4005], ["Pt", "4i", 0, 0.5, 0.1003], ["Pt", "4i", 0, 0.5, 0.301]]}}, "values": {"formation_energy_eV_per_atom": -0.567, "energy_above_hull_meV_per_atom": 3, "cohesive_energy_eV_per_atom": 5.79, "band_gap_eV": 0.0, "states_at_fermi_level_per_eV_per_atom": 0.65, "unenhanced_sommerfeld_coefficient_mJ_per_K2_per_mol_of_atoms": 1.53, "density_g_per_cm3": 17.81, "volume_Å3_per_atom": 15.1, "magnetic_order": "ferromagnetic", "kind_of_order_is_decided_in_this_method": false, "net_moment_μB_per_formula_unit": 18.93, "formation_energy_with_spin_orbit_eV_per_atom": -0.544, "band_gap_with_spin_orbit_eV": 0.0, "states_at_fermi_level_with_spin_orbit_per_eV_per_atom": 0.67, "dimensions_of_bonding": 3, "is_polar": false, "nearest_neighbours_Å": {"Mn–Pt": 2.74, "Pt–Pt": 2.76, "Nb–Pt": 2.77}, "neighbours": {"Nb": "12 Pt (8 at 2.77 and 4 at 2.78 Å) [cuboctahedron]", "Mn1 and Mn2": "12 Pt at 2.74 to 2.83 Å [cuboctahedron]", "Pt1": "8 Pt at 2.77 Å and 4 Nb at 2.78 Å [cuboctahedron]", "Pt2, Pt3 and Pt4": "4 Mn at 2.76 to 2.78 Å and 8 Pt at 2.76 to 2.79 Å [cuboctahedron]", "Pt5": "2 Nb at 2.77 Å, 8 Pt (2 at 2.77, 4 at 2.78 and 2 at 2.79 Å) and 2 Mn at 2.83 Å [cuboctahedron]", "Pt6": "4 Mn (2 at 2.74 and 2 at 2.77 Å) and 8 Pt (2 at 2.76 and 6 at 2.78 Å) [cuboctahedron]"}, "shortest_distances_of_other_pairs_Å": {"Mn–Mn": 3.85, "Nb–Nb": 3.93, "Nb–Mn": 4.0}, "lowest_mixture_of_other_formulas": [{"formula": "MnPt3", "space_group": "Pm-3m", "share_of_atoms": 0.6, "formation_energy_eV_per_atom": -0.515, "structure_is_from": "the Materials Project"}, {"formula": "NbMnPt6", "space_group": "P4/mmm", "share_of_atoms": 0.4, "formation_energy_eV_per_atom": -0.651, "structure_is_from": "Alexandria"}], "energy_above_that_mixture_meV_per_atom": 3}, "notes_on_the_results": {"notes": ["The relaxed crystal is itself among the listed phases, one built by analogy with a form of NbMn₄Ni₁₅.", "The magnetic order is undecided, since the lowest states are too close to rank with confidence."]}, "run_times": {"relaxation_and_ground_state": ["The learned potential PET-OMat, first guess at the structure, which DFT may not use (20 atoms): 7 s on 4 vCPUs (AMD EPYC).", "Our DFT code, r²SCAN single point (20 atoms, 32 k-points, spin-polarised): 32 s on 4 vCPUs (Intel Xeon).", "Our DFT code, r²SCAN single point, 33 runs (spin-polarised): from 9 s (20 atoms, 128 k-points, light settings) to 3.1 min (40 atoms, 392 k-points) on 16 vCPUs, summing to 24 min.", "Our DFT code, r²SCAN relaxation (20 atoms, 128 k-points, spin-polarised, 4 steps): 52 s on 16 vCPUs (Intel Xeon).", "Our DFT code, r²SCAN single point with band energies (20 atoms, 784 k-points, bands at 96 k-points, spin-polarised): 2.4 min on 16 vCPUs (Intel Xeon).", "Our DFT code, r²SCAN single point with density of states (20 atoms, 98 k-points, 784-point k-mesh for the density of states, spin-polarised): 21 s on 16 vCPUs (AMD EPYC).", "Our DFT code, r²SCAN+SOC single point with density of states (20 atoms, 98 k-points, 784-point k-mesh for the density of states): 5.3 min on 16 vCPUs (Intel Xeon).", "Together these used 9.0 vCPU-hours."]}}